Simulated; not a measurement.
{"formula": "KH7C3O3", "space_group": "C2/m", "property": "Bader charges", "method": {"name": "r²SCAN+rVV10, with Bader's analysis of the density", "program": "our DFT code", "known_error": "In our tests on over 100 crystals, our DFT code's and VASP's mean charges of an element differed by 0.01 e in the median, and by about 0.3 e at most, in perchlorates, where our DFT code's match a calculation with all the electrons."}, "notes": ["Sites are numbered by element in the order of the structure's list, and are given only where an element's atoms differ by 0.05 e or more.", "A Bader charge is not an oxidation state: in a salt it's usually smaller, and in an alloy it also counts how the atoms share the space.", "Our own script averages the atoms' charges, and gives any maximum of the density on a bond between two like atoms of a non-metal or metalloid to those atoms.", "The remaining notes are on the crystal's structure and ground state.", "The gap in r²SCAN+rVV10 is typically 20 to 30% too narrow, by our tests."], "structure": {"cell": {"a": 7.339, "b": 7.347, "c": 8.872, "beta": 92.93}, "sites": [["K", "4i", 0.213, 0, 0.4367], ["H", "4i", 0.3718, 0, 0.9247], ["H", "8j", 0.0129, 0.3215, 0.6821], ["H", "8j", 0.0893, 0.1648, 0.9035], ["H", "8j", 0.2249, 0.2107, 0.1624], ["C", "4i", 0.2988, 0, 0.8116], ["C", "8j", 0.1834, 0.1732, 0.8108], ["O", "4i", 0.4205, 0, 0.6956], ["O", "8j", 0.0863, 0.2022, 0.6709]], "relaxed_in": "r²SCAN+rVV10", "starting_structure": "a measured one from the Crystallography Open Database"}, "values": {"mean_charges_e": {"K": 0.87, "H": 0.16, "C": 0.56, "O": -1.24}, "charges_of_unlike_sites_e": {"H1": -0.03, "H2": 0.63, "H3": -0.02, "H4": -0.02, "C1": 0.63, "C2": 0.53}, "mean_basin_volumes_Å3": {"K": 18.3, "H": 5.5, "C": 6.6, "O": 14.4}}, "ground_state": {"method": "r²SCAN+rVV10", "program": "our DFT code", "energy_above_hull_meV_per_atom": 167, "magnetic_order": "none"}, "run_times": {"this_property": ["Our DFT code, r²SCAN+rVV10 single point with Bader charges (28 atoms, 150 k-points): 11 s on 16 vCPUs (AMD EPYC)."]}}